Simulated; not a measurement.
{"formula": "Sr6CuGa", "space_group": "Amm2", "property": "magnetic ground state among collinear orders", "method": {"name": "r²SCAN", "program": "dft", "known_error": "On metals with no moment on V to Ni or in an f shell in our tests, it told rightly whether a magnet has a net moment or is an antiferromagnet in 4 of 7, gave moments to 7 of 18 that have no magnetic order, and made weak magnets' moments several times too large. Its competing phases and elements may have used any of our builds. Put on one zero, their energies agreed within 0.13 meV per atom in nine of ten, but about one magnetic run in fifty ended in another state."}, "notes": ["The moments are spins alone, and a site's is that within a sphere whose radius is about 0.4 of its atom's shortest bond.", "A label such as Sr1 counts that element's sites, in the structure's order.", "The polarisation is averaged over about 0.1 eV.", "r²SCAN can give a metal moments that are too large, or that the real one lacks, and can choose the wrong order."], "caution": "Some of these results are doubtful; see the notes after them.", "structure": {"cell": {"a": 4.299, "b": 11.784, "c": 14.671}, "sites": [["Sr", "2a", 0, 0, 0], ["Sr", "2b", 0.5, 0, 0.2441], ["Sr", "4d", 0, 0.1829, 0.7514], ["Sr", "4e", 0.5, 0.1774, 0.4989], ["Cu", "2a", 0, 0, 0.5936], ["Ga", "2b", 0.5, 0, 0.6663]], "relaxed_in": "r²SCAN", "starting_structure": "a calculated one from the Alexandria database"}, "values": {"magnetic_order": "ferromagnetic", "kind_of_order_is_decided_in_this_method": false, "net_moment_μB_per_formula_unit": 0.55, "magnetisation_T": 0.017, "site_moments_μB": {"Sr1": -0.06, "Sr2": 0.1, "Sr3": 0.03, "Ga": -0.03}, "spin_polarisation_at_fermi_level_percent": 11, "list_of_orders": [{"order": "parallel spins", "energy_meV_per_magnetic_atom": 0}, {"order": "no moments", "energy_meV_per_magnetic_atom": 44}]}, "ground_state": {"method": "r²SCAN", "program": "dft", "energy_above_hull_meV_per_atom": 80}, "notes_on_the_results": {"notes": ["By their coarse meshes of k-points, the list's energies can be several meV off.", "In a separate calculation of its elastic constants at 0 K, a strain lowered the structure's energy, so it came out mechanically unstable. These values are for it undistorted.", "The magnetic order is undecided, since no order with opposed spins was tried. The values are for parallel spins.", "This is the lowest state found from two collinear starts. The list's distances and energies, per magnetic atom, are from rougher runs with fewer k-points, on the structure relaxed from parallel spins. With the two compared states relaxed and with the full k-points, the best other state lies 35 meV per magnetic atom higher. Most of the moment lies outside the spheres of the atoms that count as magnetic, so these energies aren't couplings between those atoms' spins. The atoms that count as magnetic here are 1/3 of the Sr."]}}